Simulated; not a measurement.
{"formula": "SmCo2Ge2", "space_group": "I4/mmm", "property": "orbital make-up of the electronic states", "method": {"name": "r²SCAN, with Löwdin's projections of the states", "program": "our DFT code", "known_error": "In our tests on 61 crystals, our DFT code and VASP agreed within 0.05 eV on a centre and 1 point on a share nine times in ten, but another choice of orbitals often changes a share by 10 to 60% of itself, and typically moves a centre by 0.1 eV, or by 0.3 for an early metal's d and 0.7 for a metal's p."}, "notes": ["Our DFT code projects the states on free atoms' orbitals, made orthogonal by Löwdin's method, and our own script averages over energy, so counts and shares are approximate.", "A shell's centre is the mean energy of the middle 80% of its filled states, over all its element's atoms, and its marks are the means around their 10% and 90% points. Its count includes its share of the bonds, so a formally empty shell has one too.", "Energies are from the Fermi level, and states are counted down to −12 eV, or −17 for Sm 5d, Ge 4s and Ge 4p. A shell may have gaps between its marks, so its centre is a mean and needn't be a level. Weight in a distant band can pull a mark far out, and the centre too.", "Densities of states are of both spins, and are converged to about 5%, except beside narrow peaks and in dips. Those at the Fermi level are averaged over about 0.1 eV, so beside a steep edge they take in its tail.", "The rest of the states lies in shells that aren't named, such as most elements' outer s, or in no orbital, as between the atoms. Most metals' empty p shells aren't projected on, so their neighbours' counts and shares take in part of that weight.", "The d shell of Sm is wide enough to take in part of the neighbours' states, so its weight in the filled states and at the Fermi level can be too high.", "The remaining notes are on the crystal's structure and ground state.", "Sm is calculated as trivalent, with its 4f electrons held in the core, so their moment and levels are left out. Its PAW file is pslibrary's, regenerated with an added f projector that was set by agreement with VASP.", "r²SCAN can give a metal moments that are too large, or that the real one lacks, and can choose the wrong order."], "caution": "The crystal's structure or ground state is in some doubt; see the notes after the results.", "values": {"filled_shells": {"Sm 5d": {"electrons_per_atom": 2.3, "centre_eV": -2.71, "lower_mark_eV": -8.2, "upper_mark_eV": -0.4}, "Co 3d": {"electrons_per_atom": 7.9, "centre_eV": -1.92, "lower_mark_eV": -3.6, "upper_mark_eV": -0.7}, "Ge 4s": {"electrons_per_atom": 1.4, "centre_eV": -9.3, "lower_mark_eV": -10.7, "upper_mark_eV": -5.4}, "Ge 4p": {"electrons_per_atom": 3.0, "centre_eV": -3.43, "lower_mark_eV": -5.9, "upper_mark_eV": -1.3}}, "states_at_the_fermi_level_per_eV_per_atom": 0.52, "mean_states_per_eV_per_atom_in_ranges_from_the_fermi_level": {"−1.5 to 0 eV": 1.13, "−0.3 to 0 eV": 0.61, "0 to 0.3 eV": 0.47, "0 to 1.5 eV": 0.54}, "shares_at_the_fermi_level_percent": {"Co 3d": 55, "Sm 5d": 20, "Ge 4p": 16, "Ge 4s": 2, "the rest": 6}, "states_at_the_fermi_level_per_eV_per_atom_of_its_element": {"Sm 5d": 0.53, "Co 3d": 0.72, "Ge 4s": 0.026, "Ge 4p": 0.21}}, "structure": {"cell": {"a": 4.052, "c": 9.904}, "sites": [["Sm", "2a", 0, 0, 0], ["Co", "4d", 0, 0.5, 0.25], ["Ge", "4e", 0, 0, 0.3674]], "relaxed_in": "r²SCAN", "starting_structure": "a calculated one from the Materials Project"}, "ground_state": {"method": "r²SCAN", "program": "our DFT code", "energy_above_hull_meV_per_atom": 0, "magnetic_order_without_4f_moments": "antiferromagnetic"}, "notes_on_the_results": {"notes": ["Within 1.5 eV of the Fermi level the density of states, per eV and atom and averaged over about 0.1 eV, is highest (1.79) at −1.25 eV. It stays above half of that from −1.88 to −0.73 eV, which reaches beyond those 1.5 eV. Within 1.5 eV of the Fermi level it is lowest (0.36) at the upper end of that range.", "The remaining notes are on the crystal's structure and ground state.", "In its magnetic order, a distortion strains the crystal by up to 1.1%, which is averaged out in the structure that is given."]}, "run_times": {"this_property": ["Our DFT code, r²SCAN single point with density of states (10 atoms, 294 k-points, 2,352-point k-mesh for the density of states, spin-polarised): 87 s on 16 vCPUs (AMD EPYC)."]}}